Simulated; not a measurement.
{"formula": "Rb2SrThS4", "space_group": "P2/m", "property": "point defect", "of": {"defect": "Rb vacancy", "site": ["Rb", "1a", 0, 0, 0]}, "method": {"name": "r²SCAN+rVV10 supercell at one k-point, searched from several starting structures in PBEsol, corrected for its size, and set against HSE06's band edges", "program": "VASP 6.6.1, with our DFT code for the band edges and the permittivity, and pydefect 0.10.1 for the correction", "known_error": "This sort of defect wasn't checked systematically, but donors' levels deeper than 0.1 eV were 0.4 eV from measured ones on average, and anion vacancies' 0.6 eV, and localised holes were up to 0.8 eV too deep; formation energies were 0.5 eV off for Schottky and Frenkel pairs, nearly all in halides, and a like calculation of neutral oxygen vacancies was 0.8 eV off."}, "notes": ["Charges from +3 to −1 were calculated, in a supercell of 48 atoms whose images lie 11.3 Å apart. There, at one mean-value k-point, away from Γ, VASP relaxed 20 defect structures with PBEsol, and then, with r²SCAN+rVV10, the best at each charge that the defect held. A relaxation stops, often at its first step in the second functional, once it is predicted to gain under 4 meV more in the first or 8 meV in the second, and that gain is counted. One that runs out of steps may have up to 50 meV left. The size correction (after Kumagai and Oba) uses a static permittivity of 7.2 to 12.3 by axis. Of two sites it is on the one that is lowest at a charge of −1, by 0.41 eV in PBEsol. Its other charges were started only there, and on another site its levels may differ.", "The remaining notes are on the crystal's structure and ground state.", "The gap in r²SCAN+rVV10 is typically 20 to 30% too narrow, by our tests."], "caution": "Some of these results are doubtful; see the notes after them.", "structure": {"cell": {"a": 7.405, "b": 4.277, "c": 7.987, "beta": 107.87}, "sites": [["Rb", "1a", 0, 0, 0], ["Rb", "1e", 0.5, 0.5, 0], ["Sr", "1f", 0, 0.5, 0.5], ["Th", "1g", 0.5, 0, 0.5], ["S", "2m", 0.2556, 0, 0.701], ["S", "2n", 0.2831, 0.5, 0.3007]], "relaxed_in": "r²SCAN+rVV10", "starting_structure": "a calculated one from the Alexandria database"}, "values": {"host_band_gap_eV": 3.2, "stable_charges": [0, -1], "further_charges_may_be_stable": true, "transition_levels": [{"charges": "0/-1", "above_valence_band_eV": 0.48, "below_conduction_band_eV": 2.73, "kind": "hole localised at the defect"}], "formation_energy_with_fermi_level_at_valence_band_top_eV": {"+1": 1.86, "0": 1.46, "-1": 1.94}, "formation_energy_with_fermi_level_in_mid_gap_eV": 0.33, "growth_for_these_energies": {"favours_the_defect": "most", "chemical_potentials_from_elements_at_0_K_eV": {"Rb": -2.26}, "in_equilibrium_with": ["solid Rb₂ThS₃ from Alexandria", "solid Rb₂S₅ from the Materials Project", "solid Th₂S₅ from the Materials Project"]}, "opposite_growth": {"chemical_potentials_from_elements_at_0_K_eV": {"Rb": 0.0}, "in_equilibrium_with": ["elemental Rb"], "adds_to_formation_energy_eV": 2.26}, "unpaired_electrons": {"0": 1, "-1": 0}, "capture_of_a_carrier": {"charge_before": 0, "captures": "electron", "zero_phonon_line_eV": 2.73, "relaxation_energy_eV": 0.62, "mean_phonon_energy_meV": 22, "huang_rhys_factor": 28.3, "classical_barrier_to_nonradiative_capture_eV": 1.8, "emission_peak_if_radiative_eV": 2.11, "emission_width_at_300_K_eV": 0.43}}, "ground_state": {"method": "r²SCAN+rVV10", "program": "our DFT code", "energy_above_hull_meV_per_atom": 1, "magnetic_order": "none"}, "notes_on_the_results": {"notes": ["Aligned by the mean electrostatic potential, HSE06's valence-band top lies 0.37 eV below r²SCAN+rVV10's, and its conduction-band bottom 0.17 eV above r²SCAN+rVV10's, whose gap is 2.66 eV with the supercell's settings. These values leave out spin–orbit coupling, which hardly changes the ground state's gap. Unless it is said below, a deep level stays put while those edges move, so its depth changes by that edge's shift.", "At the level (0/−1) the hole is localised on a single S (one with 3 Rb, 2 Sr and 1 Th neighbours). Its energy is taken from the orbital that it empties, in the distorted cell with that orbital filled, since r²SCAN would spread it out, and moves with the valence-band top from r²SCAN to HSE06. It isn't known whether the defect can turn positive, since no starting structure put a second hole into the first one's distortion.", "At a charge of −1, its 6 nearest S (at first 3.41 to 3.47 Å away) move about 0.05 Å outwards. At a charge of 0 the defect has the localised hole. 51% of its orbital is on one S, with 20% on another S nearby. The first S's bond to Th, of 2.77 Å, lengthens by 0.10 Å, its 2 bonds to Sr, of 2.98 Å, lengthen by between 0.02 and 0.08 Å, and its 3 bonds to Rb, of 3.29 to 3.47 Å, lengthen by between 0.04 and 0.12 Å.", "At a charge of +1 it or the atoms near it can rearrange, but the best such structure that was found misses being stable by 0.41 eV where it comes nearest: one S atom nearby moves 2.5 Å towards the site, and then has 1 S at 2.08 Å.", "These energies put the crystal 1 meV per atom above its competing phases of other formulas, which is within the functional's error, so it is taken as level with them, which narrows the chemical potentials' range or fixes them.", "At a charge of 0 the defect can capture an electron from the conduction-band bottom, which frees 2.73 eV. The atoms then move, by 4.1 amu^½ Å in mass-weighted distance, and give 0.62 eV to phonons, so the emission peaks at 2.11 eV. Of that relaxation, 0.24 eV is the correction for the cell's size, mostly for the ions' polarisation beyond it. The motion and its forces are only those within the cell. By the forces that set off that motion, the phonons' mean energy is 22 meV, and so the Huang–Rhys factor is 28. That makes the band 0.27 eV wide at half its height in the cold, and 0.43 eV at 300 K. The two states' parabolas cross 1.8 eV up, which is the classical barrier to capture without light. Any error in HSE06's gap passes into these energies. Stiff modes rule the phonons' mean energy, so the Huang–Rhys factor is a lower bound. In our tests in GaN, this method's emission peaks were 0.15 to 0.9 eV too low.", "Much of the conduction-band bottom lies on Th, whose 5f levels r²SCAN+rVV10 misplaces, so the defect's levels are less sure than usual.", "These further numbers aren't settled. A state at a charge of +2 isn't counted, since this method can't put a further, loosely held hole on the same footing as the trapped first one. If it is counted, then by r²SCAN+rVV10's own states, at +3, +2, +1, 0 and −1, without the trapped one, (+2/−1) lies 0.09 eV above the valence-band top.", "With the Fermi level at the valence-band top, Sr on Rb's site and a distant vacancy of Sr together cost 1.8 eV less, so there this vacancy may turn into such a pair. By this method a hole also traps itself in the perfect crystal, by 0.19 eV, so no more than the rest of its depth binds it to the defect.", "With the Fermi level less than 1.27 eV below the conduction-band bottom its energy is below zero, so it would form until it had pushed the Fermi level back.", "Only the nearest neighbours are listed, so longer bonds may be left out. HSE06 often makes so wide a gap too narrow, by a few tenths of an eV or, in the widest, by over 2 eV, so levels may lie further from one edge or both than is given, and one just inside the true gap may be missed. The edges' error also passes into the formation energies of charged states, and of those with a shallow or localised carrier."]}, "run_times": {"this_property": ["Our DFT code, r²SCAN single point, 2 runs (8 atoms): 8 s (36 k-points) and 12 s (168 k-points) on 4 vCPUs.", "Our DFT code, r²SCAN single point with band energies, 3 runs (8 atoms): from 12 s (36 k-points, bands at 30 k-points) to 15 s (36 k-points, bands at 108 k-points) on 4 vCPUs, summing to 40 s.", "Our DFT code, HSE06 single point with band energies (8 atoms, 48 k-points, bands at 4 k-points): 67 s on 16 vCPUs (Intel Xeon).", "Our DFT code, r²SCAN DFPT Γ-point phonons, permittivity and Born charges with their ground state (8 atoms, 60 k-points, further k-points of its own for the field's response): 36 s on 16 vCPUs (Intel Xeon).", "pydefect, finite-size charge corrections, 27 runs: 1 to 3 s each on 4 vCPUs (AMD EPYC), summing to 61 s.", "Its runs, timed or not, include those on the perfect crystal, and any on an element, but not those behind its hull of competing phases."]}}